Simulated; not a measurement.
{"formula": "NbNiAs2", "space_group": "Pnma", "property": "relaxed structure and formation energy", "method": {"name": "r²SCAN", "program": "dft", "known_error": "On compounds other than oxides and halides in our tests, it missed measured formation enthalpies by 0.06 eV per atom and volumes by 1.6% on average. Its competing phases and elements may have used any of our builds. Put on one zero, their energies agreed within 0.13 meV per atom in nine of ten, but about one magnetic run in fifty ended in another state."}, "notes": ["A learned potential took the relaxation's first steps, and DFT finished it. No distortion of lower symmetry was looked for, except any that an order of spins or orbitals brings, so the crystal may be unstable against one.", "The hull is built from a list of measured and predicted phases of these elements, in the same method. Most of those were relaxed by a learned potential and then loosely by DFT, which in a few left the potential's cell as it was.", "In our tests the cohesive energies of 22 transition metals missed by 0.4 eV per atom on average, and a compound carries its elements' errors in proportion.", "The states at the Fermi level are averaged over about 0.1 eV.", "A label such as As1 counts that element's sites, in the structure's order.", "The formation energy is relative to bcc Nb, ferromagnetic fcc Ni and black As (not its usual form).", "Our list of phases has no other structure of this formula, so none was compared."], "values": {"formation_energy_eV_per_atom": -0.546, "energy_above_hull_meV_per_atom": 0, "cohesive_energy_eV_per_atom": 4.75, "band_gap_eV": 0.0, "states_at_fermi_level_per_eV_per_atom": 0.38, "unenhanced_sommerfeld_coefficient_mJ_per_K2_per_mol_of_atoms": 0.89, "density_g_per_cm3": 8.11, "volume_Å3_per_atom": 15.44, "magnetic_order": "none", "dimensions_of_bonding": 3, "is_polar": false, "nearest_neighbours_Å": {"Ni–As": 2.37, "Nb–As": 2.62}, "neighbours": {"Nb": "7 As (4 at 2.62, 2 at 2.69 and 1 at 2.83 Å), 3 Ni (1 at 2.93, 1 at 3.03 and 1 at 3.05 Å) and 4 Nb (2 at 3.44 and 2 at 3.50 Å)", "Ni": "5 As (2 at 2.37, 1 at 2.39 and 2 at 2.44 Å), 2 Ni at 2.84 Å and 3 Nb (1 at 2.93, 1 at 3.03 and 1 at 3.05 Å) [NiAs₅ square pyramid]", "As1": "2 Ni at 2.37 Å (95° apart) and 4 Nb at 2.62 Å", "As2": "3 Ni (1 at 2.39 and 2 at 2.44 Å) and 3 Nb (2 at 2.69 and 1 at 2.83 Å)"}, "lowest_mixture_of_other_formulas": [{"formula": "NbAs", "space_group": "I4_1md", "share_of_atoms": 0.5, "formation_energy_eV_per_atom": -0.792, "structure_is_from": "the Materials Project"}, {"formula": "Ni11As8", "space_group": "P4_12_12", "share_of_atoms": 0.339, "formation_energy_eV_per_atom": -0.309, "structure_is_from": "the Materials Project"}, {"formula": "NiAs2", "space_group": "Pnnm", "share_of_atoms": 0.161, "formation_energy_eV_per_atom": -0.28, "structure_is_from": "the Materials Project"}], "energy_above_that_mixture_meV_per_atom": 0}, "measured": ["Measured at an unlisted temperature: a = 5.624 Å, b = 3.510 Å and c = 12.496 Å (Comptes Rendus Hebdomadaires des Seances de l'Academie des Sciences, Serie 2 296, 617, 1983; COD 1534563). The relaxed volume is 0.1% larger. In the measured cell, the relaxed fractional coordinates put every atom within 0.03 Å of its measured place.", "Measured: volume 15.42 Å³/atom (diffraction)."], "structure": {"cell": {"a": 5.611, "b": 3.5, "c": 12.578}, "sites": [["Nb", "4c", 0.0074, 0.25, 0.1711], ["Ni", "4c", 0.0191, 0.25, 0.4117], ["As", "4c", 0.1474, 0.25, 0.6907], ["As", "4c", 0.1999, 0.25, 0.9629]], "relaxed_in": "r²SCAN", "before_relaxation": {"source": "a measured one from the Crystallography Open Database", "space_group": "Pnma", "cell": {"a": 5.624, "b": 3.51, "c": 12.496}, "sites": [["Nb", "4c", 0.009, 0.25, 0.1711], ["Ni", "4c", 0.0213, 0.25, 0.4128], ["As", "4c", 0.1472, 0.25, 0.6907], ["As", "4c", 0.195, 0.25, 0.9632]]}}, "notes_on_the_results": {"notes": ["Through its 7 As, Nb shares faces with 2 Nb and 1 Ni, edges with 4 Nb and 2 Ni, and corners with 4 Nb and 10 Ni. Through its 5 As, Ni shares a face with 1 Nb, edges with 2 Nb and 4 Ni, and corners with 10 Nb.", "The relaxed crystal is itself among the listed phases, one from the Materials Project, and the Materials Project or the COD lists a sample in its space group.", "No lower state came from starting with parallel or opposed spins."]}, "run_times": {"relaxation_and_ground_state": ["r²SCAN single point, 4 runs (16 atoms): from 16 s (140 k-points, light settings) to 25 s (48 k-points, spin-polarised) on 4 vCPUs (AMD EPYC), summing to 83 s.", "r²SCAN single point, 9 runs: from 8 s (16 atoms, 140 k-points, spin-polarised, light settings) to 55 s (32 atoms, 96 k-points, spin-polarised, light settings) on 16 vCPUs (AMD EPYC), summing to 3.0 min.", "r²SCAN relaxation (16 atoms, 160 k-points, 6 steps): 19 s on 16 vCPUs (AMD EPYC).", "r²SCAN single point with band energies (16 atoms, 216 k-points, bands at 183 k-points): 19 s on 16 vCPUs (AMD EPYC).", "Together these used 63 vCPU-minutes."]}}